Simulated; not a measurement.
{"formula": "Na2CaUS4", "space_group": "I-4m2", "property": "magnetic ground state among collinear orders", "method": {"name": "r²SCAN", "program": "dft", "known_error": "On compounds of Ce, Yb and the actinides in our tests, it told rightly whether a magnet has a net moment or is an antiferromagnet in 29 of 41, and gave moments to 30 of 43 that have no magnetic order. Its competing phases and elements may have used any of our builds. Put on one zero, their energies agreed within 0.13 meV per atom in nine of ten, but about one magnetic run in fifty ended in another state."}, "notes": ["The moments are spins alone, and a site's is that within a sphere whose radius is about 0.4 of its atom's shortest bond.", "A label such as S2 counts that element's sites, in the structure's order.", "The values with spin–orbit coupling rest on a further run, with no atom moved and the spins started along c. All the others leave it out. A small change in an actinide's spin doesn't show that the coupling matters little.", "A partly filled 5f shell has several states in r²SCAN, and a calculation can end in one that is up to 0.1 eV per atom above the lowest, with another gap and another ranking of the magnetic orders.", "The moments on uranium are the spins alone, without the orbital moment, which opposes the spin and is usually as large or larger. The real moments on uranium, and their order, may be quite different, or they may vanish.", "r²SCAN puts the filled 5f levels of uranium too high and the empty ones too low, so the real gap may be much wider than r²SCAN's.", "With spin–orbit coupling a gap in r²SCAN is usually too narrow, so it needn't be nearer the real one than the gap without."], "caution": "Some of these results are doubtful; see the notes after them.", "values": {"magnetic_order": "antiferromagnetic", "kind_of_order_is_decided_in_this_method": false, "net_moment_μB_per_formula_unit": 0.0, "site_moments_μB": {"U": [1.92, -1.92], "S2": [0.06, -0.06]}, "with_spin_orbit": {"sizes_of_spin_moments_μB": {"U": 1.82}}, "without_it_on_the_same_k_points": {"sizes_of_spin_moments_μB": {"U": 1.92}}, "list_of_orders_from_another_structure_or_filling": [{"order": "the ground state's order (spins opposed in 1/4 of the U–U pairs at 5.61 Å and 3/4 at 7.04 Å)", "energy_meV_per_magnetic_atom": -348}, {"order": "spins opposed in half of the U–U pairs at 5.61 Å and half at 7.04 Å", "energy_meV_per_magnetic_atom": -346}, {"order": "parallel spins", "energy_meV_per_magnetic_atom": 0}, {"order": "spins opposed in none of the U–U pairs at 5.61 Å and all at 7.04 Å", "energy_meV_per_magnetic_atom": 2.4}, {"order": "spins opposed in all of the U–U pairs at 5.61 Å and half at 7.04 Å", "energy_meV_per_magnetic_atom": 7.1}]}, "structure": {"cell": {"a": 5.624, "c": 11.626}, "sites": [["Na", "2a", 0, 0, 0], ["Na", "2c", 0, 0.5, 0.25], ["Ca", "2b", 0, 0, 0.5], ["U", "2d", 0, 0.5, 0.75], ["S", "4e", 0, 0, 0.257], ["S", "4f", 0, 0.5, 0.5233]], "relaxed_in": "r²SCAN", "starting_structure": "a calculated one from the Alexandria database"}, "ground_state": {"method": "r²SCAN", "program": "dft", "energy_above_hull_meV_per_atom": 29}, "notes_on_the_results": {"notes": ["By their coarse meshes of k-points, the list's energies can be several meV off.", "The runs in the list of orders had another structure, spin state or filling of the orbitals than the ground state, so their energies don't measure the coupling of its spins.", "Spins are opposed in 1/4 of the U–U pairs at 5.62 Å and in 3/4 at 7.04 Å. The pairs that S bridges at over 140° are U–S–U at 5.62 Å (177°), 1/4 opposed.", "This is the lowest state found from six collinear starts. The list's distances and energies, per U, are from rougher runs with fewer k-points, on the structure relaxed from parallel spins. With the two compared states relaxed and with the full k-points, this state lies 350 meV per U below parallel spins. The list leaves out the state without moments, which lies at +986.", "The ground state's band edges weren't searched for again with spin–orbit coupling, so its gap with that may be too wide.", "Its orders lie further apart than couplings of spins could put them, mostly by their fillings of the 5f orbitals, so the order is in doubt."]}}